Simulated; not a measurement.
{"formula": "Rh2O3", "space_group": "Pbcn", "property": "point defect", "of": {"defect": "F on O's site", "site": ["O", "4c", 0, 0.5511, 0.25]}, "method": {"name": "DD-RSH-CAM supercell at one k-point, with the atoms held where r²SCAN left them after a search in PBEsol, and corrected for its size", "program": "VASP 6.6.1, with our DFT code for the band gap and the permittivities, and pydefect 0.10.1 for the correction", "known_error": "Seventeen donors' levels were 0.19 eV from measured ones on average, but the six deeper than 0.1 eV were 0.4 off and the worst 1.7."}, "notes": ["Charges from +1 to −1 were calculated, in a supercell of 80 atoms whose images lie 10.4 Å apart. There, at one mean-value k-point, away from Γ, VASP relaxed eleven defect structures with PBEsol, and then, with r²SCAN, the best at each charge that the defect held. A relaxation stops, often at its first step in the second functional, once it is predicted to gain under 4 meV more in the first or 8 meV in the second, and that gain is counted. One that runs out of steps may have up to 50 meV left. The size correction (after Kumagai and Oba) uses a static permittivity of 15.7 to 18.1 by axis. Of two sites it is on the one that is lowest at a charge of +1, by 0.05 eV in PBEsol. Its other charges were started only there, and on another site its levels may differ.", "VASP then ran DD-RSH-CAM on three of the defect's structures and on the perfect cell, with the atoms held. Those are the states that were stable in r²SCAN or might become so, and the hybrid hasn't tested any other charge. The valence-band top is the perfect cell's highest level, moved by r²SCAN's step from its k-point to the true top, and the gap of 2.5 eV is DD-RSH-CAM's by our DFT code. DD-RSH-CAM's share of exact exchange falls from 100% at short range to 7% at long range, which is the inverse of the crystal's electronic permittivity, and is half way between at 0.3 Å. Where a band edge is made of d levels whose shell isn't full, DD-RSH-CAM's gap can be far too wide: by 1 to 3 eV in the monoxides from MnO to NiO (Liu et al., 2020, J. Phys.: Condens. Matter 32, 015502). In our tests it is 0.7 eV too wide in TiO₂, whose shell is empty, and in LiCoO₂, whose cobalt has no moment, it is 6.5 eV where HSE06 gives 4.2.", "Only the nearest neighbours are listed, so longer bonds may be left out.", "The remaining notes are on the crystal's structure and ground state.", "The measured crystal that matches it was made under high pressure, and may be only metastable at normal pressure."], "caution": "Some of these results are doubtful; see the notes after them.", "values": {"host_band_gap_eV": 2.55, "stable_charges": [1, 0], "transition_levels": [{"charges": "+1/0", "above_valence_band_eV": 1.98, "below_conduction_band_eV": 0.57}]}, "structure": {"cell": {"a": 7.265, "b": 5.183, "c": 5.389}, "sites": [["Rh", "8d", 0.1063, 0.2497, 0.0308], ["O", "4c", 0, 0.5511, 0.25], ["O", "8d", 0.1512, 0.1062, 0.3872]], "relaxed_in": "r²SCAN", "starting_structure": "a measured one from the Crystallography Open Database"}, "ground_state": {"method": "r²SCAN", "program": "our DFT code", "energy_above_hull_meV_per_atom": 0, "magnetic_order": "none"}, "notes_on_the_results": {"notes": ["As the Fermi level rises through the gap, the defect's charge goes from +1 to 0. (+1/0) lies 1.98 eV above the valence-band top and 0.57 eV below the conduction-band bottom. No negative state was found to be stable in the gap (though the crossing (0/−1) lies only 0.04 eV inside the conduction band).", "Counting from the valence-band top, the study from r²SCAN's energies, in HSE06's gap of 2.5 eV, has (+1/0) shallow, about 0.062 eV from the conduction-band bottom by a hydrogen-like model.", "At a charge of +1, it has 4 Rh at 2.05 to 2.23 Å, where O had 4 Rh at 1.99 to 2.11 Å. At a charge of 0, with one unpaired electron and 51% of the atoms' spin on one Rh, it has 4 Rh at 2.04 to 2.25 Å, where O had 4 Rh at 1.99 to 2.11 Å.", "At a charge of 0, DD-RSH-CAM leaves a force of 1.5 eV/Å, net of any in the perfect cell, on an atom, so that state might gain up to some tenths of an eV by relaxing.", "At a charge of −1 the extra electrons spread widely from each of the search's usual starting structures that settled in PBEsol, whose conduction band lies too low. So four distorted starting structures were relaxed again at a k-point where that band lies 0.16 eV higher. None gave a settled structure with those electrons localised in the gap. A DX centre isn't ruled out.", "The remaining notes are on the crystal's structure and ground state.", "In our tests on compounds of Rh, Ir, Pd, Pt or Au with oxygen or a halogen, so narrow a gap in r²SCAN was typically 45 to 65% narrower than HSE06's, which may itself be too wide."]}, "run_times": {"this_property": ["Our DFT code, r²SCAN DFPT permittivity and Born charges with their ground state (20 atoms, 120 k-points, further k-points of its own for the field's response): 22 s on 16 vCPUs (AMD EPYC).", "Our DFT code, RPA@r²SCAN dielectric matrix at one q-point with its ground state (20 atoms, 4 k-points, 847 empty bands, 150 eV screening cutoff): 30 s on 16 vCPUs (AMD EPYC).", "Our DFT code, DD-RSH-CAM single point (20 atoms, 90 k-points): 87 s on 16 vCPUs (AMD EPYC).", "Our DFT code, DD-RSH-CAM's screened stand-in single point with band energies (20 atoms, 90 k-points, bands at 4 k-points): 3.4 min on 16 vCPUs (AMD EPYC).", "Our DFT code, r²SCAN single point (20 atoms, 54 k-points): 7 s on 4 vCPUs (AMD EPYC).", "Our DFT code, HSE06 single point with band energies (20 atoms, 90 k-points, bands at 4 k-points): 3.0 min on 16 vCPUs (AMD EPYC).", "Our DFT code, r²SCAN single point with band energies (20 atoms, 96 k-points, bands at 4 k-points): 13 s on 4 vCPUs (AMD EPYC).", "Our DFT code, r²SCAN DFPT Γ-point phonons, permittivity and Born charges with their ground state (20 atoms, 120 k-points, further k-points of its own for the field's response): 73 s on 16 vCPUs (AMD EPYC).", "pydefect, finite-size charge corrections, 13 runs: 2 to 3 s each on 4 vCPUs (AMD EPYC), summing to 28 s.", "Its runs, timed or not, include those on the perfect crystal, and the semilocal search for the defect's structures."]}}